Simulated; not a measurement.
{"material": "YNi4Si", "structure_type": "space group Cmmm", "space_group": "Cmmm (65)", "method": "Plane-wave PAW DFT, on a perfect, fully ordered crystal. r²SCAN, PBEsol and RPBE each relaxed it at 0 K within its space group, and searched its primitive cell for a lower electronic or magnetic state. Each keeps its own lattice. The main method is r²SCAN, whose lattice and moments any further method takes, with no such search. Spin–orbit coupling is left out unless it's named. The linearised Boltzmann equation was solved with harmonic phonons and their couplings from density-functional perturbation theory. It leaves out thermal expansion, anharmonicity, defects, and scattering by other electrons or by spins. A mean resistivity is that of the mean conductivity. A mean free path is the Fermi surface's ρλ over the resistivity, unless it's weighted by the current.", "lab_check": "This method missed its lab check. At room temperature the main method differed from the measured phonon-limited resistivities of 10 compounds by a factor of 1.6 on average (7 too low). Studies of one compound can differ by 70%. It differed from 16 less certain values, most of which include defects' resistance, by a factor of 1.9 on average (15 too low).", "conventional_cell_by_method": {"r²SCAN": {"a_A": 5.0273, "b_A": 8.1213, "c_A": 3.9089}, "PBEsol": {"a_A": 4.9958, "b_A": 8.0854, "c_A": 3.9}, "RPBE": {"a_A": 5.1278, "b_A": 8.2578, "c_A": 3.9805}}, "primitive_cell_in_r²SCAN": {"vectors_A": [[2.5137, -4.0606, 0.0], [2.5137, 4.0606, 0.0], [0.0, 0.0, 3.9089]], "fractional_sites": [["Y", 0.0, 0.0, 0.0], ["Ni", 0.0, 0.5, 0.5], ["Ni", 0.5, 0.0, 0.5], ["Ni", 0.6583, 0.3417, 0.0], ["Ni", 0.3417, 0.6583, 0.0], ["Si", 0.5, 0.5, 0.5]]}, "by_method": {"r²SCAN": {"resistivity_uohm_cm": {"295 K": {"along a": 19.1, "along b": 11.8, "along c": 14.9, "mean": 14.7}, "373 K": {"along a": 24.8, "along b": 15.4, "along c": 19.5, "mean": 19.1}, "673 K": {"along a": 46.0, "along b": 29.0, "along c": 37.1, "mean": 36.1}}, "at_295_K": {"mean_free_path_nm": {"along a": 7.81, "along b": 8.1, "along c": 6.98}, "current_weighted_mean_free_path_nm": {"along a": 8.74, "along b": 9.28, "along c": 7.88}}, "on_the_0_K_Fermi_surface": {"electron_phonon_coupling": 0.267, "transport_coupling": {"along a": 0.265, "along b": 0.279, "along c": 0.258}, "log_mean_phonon_meV": 20.8, "squared_plasma_energy_eV2": {"along a": 14.8, "along b": 25.6, "along c": 18.7}}}, "PBEsol": {"resistivity_uohm_cm": {"295 K": {"along a": 18.5, "along b": 11.6, "along c": 14.6, "mean": 14.4}, "373 K": {"along a": 24.0, "along b": 15.2, "along c": 19.0, "mean": 18.7}, "673 K": {"along a": 44.7, "along b": 28.7, "along c": 36.1, "mean": 35.3}}, "at_295_K": {"mean_free_path_nm": {"along a": 7.71, "along b": 7.98, "along c": 6.91}, "current_weighted_mean_free_path_nm": {"along a": 8.58, "along b": 9.07, "along c": 7.78}}, "on_the_0_K_Fermi_surface": {"electron_phonon_coupling": 0.268, "transport_coupling": {"along a": 0.264, "along b": 0.276, "along c": 0.257}, "log_mean_phonon_meV": 20.7, "squared_plasma_energy_eV2": {"along a": 15.1, "along b": 25.2, "along c": 18.9}}}, "RPBE": {"resistivity_uohm_cm": {"295 K": {"along a": 21.4, "along b": 13.1, "along c": 16.4, "mean": 16.3}, "373 K": {"along a": 27.6, "along b": 17.0, "along c": 21.3, "mean": 21.2}, "673 K": {"along a": 51.5, "along b": 32.1, "along c": 40.6, "mean": 39.9}}, "at_295_K": {"mean_free_path_nm": {"along a": 7.23, "along b": 7.51, "along c": 6.55}, "current_weighted_mean_free_path_nm": {"along a": 8.05, "along b": 8.51, "along c": 7.37}}, "on_the_0_K_Fermi_surface": {"electron_phonon_coupling": 0.269, "transport_coupling": {"along a": 0.267, "along b": 0.278, "along c": 0.257}, "log_mean_phonon_meV": 19.3, "squared_plasma_energy_eV2": {"along a": 13.3, "along b": 22.8, "along c": 17.0}}}, "r²SCAN with spin–orbit coupling": {"resistivity_uohm_cm": {"295 K": {"along a": 19.4, "along b": 11.9, "along c": 15.1, "mean": 14.9}, "373 K": {"along a": 25.2, "along b": 15.6, "along c": 19.8, "mean": 19.4}, "673 K": {"along a": 46.9, "along b": 29.6, "along c": 37.7, "mean": 36.7}}, "at_295_K": {"mean_free_path_nm": {"along a": 7.72, "along b": 8.01, "along c": 6.9}, "current_weighted_mean_free_path_nm": {"along a": 8.64, "along b": 9.18, "along c": 7.79}}, "on_the_0_K_Fermi_surface": {"electron_phonon_coupling": 0.267, "transport_coupling": {"along a": 0.265, "along b": 0.279, "along c": 0.258}, "log_mean_phonon_meV": 20.8, "squared_plasma_energy_eV2": {"along a": 14.6, "along b": 25.2, "along c": 18.5}}}}, "mean_resistivity_at_295_K": {"range_across_methods_as_percent_of_their_mean": 13.0, "over_copper's_in_the_same_functional": {"r²SCAN": 8.85, "PBEsol": 8.87, "RPBE": 8.73, "r²SCAN with spin–orbit coupling": 8.98}}, "convergence_in_r²SCAN_at_295_K": {"meshes": {"electrons": [15, 15, 16], "phonons": [3, 3, 4], "scattering": [16, 16, 16]}, "compared_with": "only a scattering mesh of half the divisions", "largest_change_of_the_resistivity_along_an_axis_percent": -0.5}, "run_times": ["r²SCAN relaxation of the crystal, with a search for lower electronic states, in the DFT code (6 atoms): 116 s on 32 vCPUs (AMD EPYC).", "PBEsol relaxation of the crystal, with a search for lower electronic states, in the DFT code (6 atoms): 51 s on 32 vCPUs (AMD EPYC).", "RPBE relaxation of the crystal, with a search for lower electronic states, in the DFT code (6 atoms): 64 s on 32 vCPUs (AMD EPYC).", "r²SCAN phonons and phonon-limited resistivity, in the DFT code, 2 runs (6 atoms): 1,559 to 3,262 s each on 32 vCPUs (AMD EPYC, Intel Xeon).", "PBEsol phonons and phonon-limited resistivity, in the DFT code, 2 runs (6 atoms): 1,121 to 1,495 s each on 32 vCPUs (AMD EPYC 9755, Intel Xeon).", "RPBE phonons and phonon-limited resistivity, in the DFT code, 2 runs (6 atoms): 1,281 to 2,422 s each on 32 vCPUs (Intel Xeon).", "r²SCAN with spin–orbit coupling phonons and phonon-limited resistivity, in the DFT code, 2 runs (6 atoms): 12,967 to 14,712 s each on 32 vCPUs (AMD EPYC)."]}